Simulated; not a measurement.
{"formula": "Ca2ZnWO6", "space_group": "C2/m", "property": "band gap", "method": {"name": "HSE06, without phonons or spin–orbit coupling, but for the values that name the coupling", "program": "dft"}, "notes": ["The change that spin–orbit coupling makes to the gap is from HSE06 made self-consistent with it.", "Coordinates of k are in the reciprocal axes of the conventional cell."], "structure": {"cell": {"a": 9.498, "b": 5.493, "c": 5.497, "beta": 125.02}, "sites": [["Ca", "4i", 0.2499, 0, 0.7313], ["Zn", "2a", 0, 0, 0], ["W", "2d", 0, 0.5, 0.5], ["O", "4i", 0.2648, 0, 0.1642], ["O", "8j", 0.0551, 0.2567, 0.3168]], "relaxed_in": "r²SCAN", "starting_structure": "a calculated one from the Alexandria database"}, "values": {"band_gap_eV": 4.53, "gap_type": "indirect", "valence_top_at": "zone-boundary point k = (1, 0, −0.5)", "conduction_bottom_at": "zone-boundary point k = (0, 0, 0.5)", "least_direct_gap_eV": 4.65, "least_direct_gap_at": "zone-boundary point k = (0, 0, 0.5)", "band_gap_with_spin_orbit_eV": 4.43, "least_direct_gap_with_spin_orbit_eV": 4.51}, "ground_state": {"method": "r²SCAN", "program": "dft", "energy_above_hull_meV_per_atom": 40, "band_gap_eV": 3.34, "band_gap_with_spin_orbit_eV": 3.23, "magnetic_order": "none"}, "notes_on_the_results": {"on_the_method": {"known_error": "In our tests on 35 oxides of early transition metals to which it gave over 4 eV, HSE06's gap was always wider than the measured one, mostly an edge of absorption, by 1.0 eV on average."}}, "run_times": {"this_property": ["HSE06 single point with band energies, 2 runs (10 atoms): 9 s (3×3×3 k-mesh, bands at 3 k-points) and 16 s (48 k-points, bands at 5 k-points) on 16 vCPUs (AMD EPYC).", "HSE06+SOC single point with band energies (10 atoms, 3×3×3 k-mesh, bands at 3 k-points): 45 s on 16 vCPUs (AMD EPYC).", "Together these used 19 vCPU-minutes."]}}